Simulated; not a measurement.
{"formula": "ZnAl2Te2Se2", "space_group": "C2", "property": "relaxed structure and formation energy", "method": {"name": "r²SCAN+rVV10", "program": "dft"}, "notes": ["A learned potential took the relaxation's first steps, and DFT finished it. No distortion of lower symmetry was looked for, except any that an order of spins or orbitals brings, so the crystal may be unstable against one.", "The values with spin–orbit coupling rest on a further run, with no atom moved. All the others leave it out.", "The hull is built from a list of measured and predicted phases of these elements, in the same method. Most of those were relaxed by a learned potential and then loosely by DFT, which in a few left the potential's cell as it was.", "A label such as Al1 counts that element's sites, in the structure's order.", "The formation energy is relative to hcp Zn, fcc Al, trigonal Te and trigonal Se.", "Our list of phases has no other structure of this formula, so none was compared.", "The gap in r²SCAN+rVV10 is typically 20 to 30% too narrow, by our tests.", "With spin–orbit coupling a gap in r²SCAN+rVV10 is usually too narrow, so it needn't be nearer the real one than the gap without."], "structure": {"cell": {"a": 8.093, "b": 11.251, "c": 5.802, "beta": 133.95}, "sites": [["Zn", "2a", 0, 0, 0], ["Al", "2a", 0, 0.4973, 0], ["Al", "2b", 0, 0.2659, 0.5], ["Te", "4c", 0.229, 0.6386, 0.4951], ["Se", "4c", 0.2446, 0.3739, -0.0015]], "relaxed_in": "r²SCAN+rVV10", "before_relaxation": {"source": "a calculated one from the Open Quantum Materials Database", "space_group": "C2", "cell": {"a": 8.173, "b": 11.4, "c": 5.864, "beta": 133.91}, "sites": [["Zn", "2a", 0, 0, 0], ["Al", "2a", 0, 0.4972, 0], ["Al", "2b", 0, 0.2654, 0.5], ["Te", "4c", 0.2268, 0.639, 0.4936], ["Se", "4c", 0.2449, 0.3727, 0.0005]]}}, "values": {"formation_energy_eV_per_atom": -0.743, "energy_above_hull_meV_per_atom": 21, "cohesive_energy_eV_per_atom": 3.54, "band_gap_eV": 1.93, "gap_is_direct": false, "least_direct_gap_eV": 1.94, "density_g_per_cm3": 4.65, "volume_Å3_per_atom": 27.17, "magnetic_order": "none", "formation_energy_with_spin_orbit_eV_per_atom": -0.737, "band_gap_with_spin_orbit_eV": 1.81, "least_direct_gap_with_spin_orbit_eV": 1.81, "dimensions_of_bonding": 3, "is_polar": true, "nearest_neighbours_Å": {"Al–Se": 2.41, "Zn–Se": 2.5, "Al–Te": 2.6}, "neighbours": {"Zn": "2 Se at 2.50 Å and 2 Te at 2.63 Å [ZnSe₂Te₂ tetrahedron, angles 107 to 113°]", "Al1": "2 Se at 2.42 Å and 2 Te at 2.61 Å [AlSe₂Te₂ tetrahedron, angles 105 to 113°]", "Al2": "2 Se at 2.41 Å and 2 Te at 2.60 Å [AlSe₂Te₂ tetrahedron, angles 106 to 119°]", "Te": "2 Al at 2.60 and 2.61 Å and 1 Zn at 2.63 Å", "Se": "2 Al at 2.41 and 2.42 Å and 1 Zn at 2.50 Å"}, "shortest_distances_of_other_pairs_Å": {"Al–Al": 3.9, "Zn–Al": 3.93}, "lowest_mixture_of_other_formulas": [{"formula": "ZnAl2Se4", "space_group": "I-4", "share_of_atoms": 0.5, "formation_energy_eV_per_atom": -0.976, "structure_is_from": "the Materials Project"}, {"formula": "ZnAl2Te4", "space_group": "I-4", "share_of_atoms": 0.5, "formation_energy_eV_per_atom": -0.552, "structure_is_from": "the Materials Project"}], "energy_above_that_mixture_meV_per_atom": 21}, "notes_on_the_results": {"notes": ["Through its 2 Te and 2 Se, Zn shares corners with 8 Al. Through its 2 Te and 2 Se, each Al shares corners with 4 Zn and 4 Al (Al–Se/Te–Al 107°).", "No moments survive from a start with parallel spins.", "The band gap is indirect, from Γ to the zone-boundary point k = (1, 0, −0.5). The least direct gap lies at Γ. Here k is in the reciprocal axes of the conventional cell."], "on_the_method": {"known_error": "On compounds with a large volume per atom in our tests, it missed measured formation enthalpies by 0.06 eV per atom and volumes by 1.7% on average. Its competing phases and elements may have used any of our builds. Put on one zero, their energies agreed within 0.13 meV per atom in nine of ten, but about one magnetic run in fifty ended in another state."}}, "run_times": {"relaxation_and_ground_state": ["The learned potential PET-MAD, first guess at the structure, which DFT may not use (7 atoms): 15 s on 4 vCPUs (AMD EPYC).", "r²SCAN+rVV10 single point, 3 runs (7 atoms): from 9 s (32 k-points) to 20 s (200 k-points) on 4 vCPUs (AMD EPYC), summing to 45 s.", "r²SCAN+rVV10 relaxation (7 atoms, 48 k-points, 6 steps): 19 s on 4 vCPUs (AMD EPYC).", "r²SCAN+rVV10 single point with band energies (7 atoms, 48 k-points, bands at 104 k-points): 9 s on 16 vCPUs (AMD EPYC).", "r²SCAN+rVV10 single point with band energies (7 atoms, 48 k-points, bands at 20 k-points): 13 s on 4 vCPUs (AMD EPYC).", "r²SCAN+rVV10+SOC single point with band energies, 2 runs (7 atoms, 32 k-points): 8 s (bands at 9 k-points) and 15 s (with a search for the band edges over many further k-points) on 16 vCPUs (AMD EPYC).", "Together these used 15 vCPU-minutes."]}}